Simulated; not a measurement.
{"formula": "Bi2Ge3Te6", "space_group": "R-3m", "property": "refractive index and optical absorption", "method": {"name": "r²SCAN with spin–orbit coupling, by independent particles, with the shift that would give HSE06's gap without the coupling, and without excitons, local fields or phonons", "program": "dft"}, "notes": ["Optical spectrum by independent particles, in the DFT code with r²SCAN and spin–orbit coupling, on the structure that r²SCAN+rVV10 relaxed, without excitons, local fields or phonons. Each transition is smeared by 0.1 eV, which limits how well an onset is placed.", "The remaining notes are on the crystal's structure and ground state.", "The ground state's two gaps alone don't show whether spin–orbit coupling has inverted the bands.", "Without spin–orbit coupling, the gap in r²SCAN+rVV10 of a compound of Pb, Bi or Po can be far wider than the real one, as it is in PbTe and Bi₂Te₃.", "With spin–orbit coupling a gap in r²SCAN+rVV10 is usually too narrow, unless the bands are inverted, so it needn't be nearer the real one than the gap without."], "caution": "Some of these results are doubtful; see the notes after them.", "values": {"refractive_index_at_589_nm": null, "onset_of_direct_absorption_at_1_per_μm_eV": null}, "structure": {"cell": {"a": 4.282, "c": 62.696}, "sites": [["Bi", "6c", 0, 0, 0.4475], ["Ge", "3a", 0, 0, 0], ["Ge", "6c", 0, 0, 0.2795], ["Te", "6c", 0, 0, 0.0803], ["Te", "6c", 0, 0, 0.191], ["Te", "6c", 0, 0, 0.3602]], "relaxed_in": "r²SCAN+rVV10", "starting_structure": "a guess, made by putting other elements into another crystal's structure, and relaxing or resizing it with learned potentials"}, "ground_state": {"method": "r²SCAN+rVV10", "program": "dft", "energy_above_hull_meV_per_atom": 43, "magnetic_order": "none"}, "notes_on_the_results": {"notes": ["Since the unshifted direct gap with the coupling is so narrow, none of the figures in these notes is given as a value.", "Every transition is moved up by 0.27 eV, which without the coupling would make the least direct gap 0.94 eV, as in HSE06. The coupling narrows r²SCAN's least direct gap by 0.60 eV, to 0.06 eV, which the shift makes 0.34 eV. It narrows r²SCAN's band gap by 0.60 eV, and the same change turns the 0.94 eV in HSE06 into 0.34 eV.", "Averaged over polarisations, absorption reaches 1 per μm (10⁴ cm⁻¹) at 0.34 eV, which is at the band gap of 0.34 eV, and 10 per μm at 0.87 eV. At 589 nm (2.10 eV) it is 115 per μm.", "Some polarisation reaches 1 per μm at 0.34 eV, and at 0.72 eV all of them do, a spread of 0.39 eV. By axis, it is first reached at 0.34 eV across c and 0.72 eV along c.", "Up to 7 eV, the mean ε₂ has a peak of 70 at 1.6 eV.", "With the ions held, the mean permittivity is 49.76 in the static limit, for a long-wave index of 7.05 and a birefringence of 0.876. At 589 nm the mean refractive index is 5.13 (5.13 across c and 5.12 along c), with a birefringence of 0.009. That photon's energy lies above the direct gap, so the index there is the real part of a complex one, and can change fast with the wavelength. The mean index doesn't rise from 656 nm to 486, where it is 5.41 and 2.99, so it has no Abbe number.", "Sunlight (AM1.5G) offers 68.2 mA/cm² above the band gap of 0.34 eV, of which a film 500 nm thick on a mirror, with no reflection at its front, absorbs 67.7. With only the radiative loss of a perfect absorber with that gap, the film's efficiency would be 6.6%.", "Without the coupling, by the same functional and shift, absorption would reach 1 per μm at 0.98 eV, which is 0.04 eV above its band gap of 0.94 eV; the spread between polarisations would be 0.27 eV; at 589 nm the absorption would be 141 per μm and the index 5.68; the film's efficiency would be 29.6%.", "Local fields would lower the index and the absorption most for light polarised perpendicular to its layers. The shift exceeds the unshifted direct gap with the coupling, so the strength of the absorption near the edge is uncertain. With the coupling the unshifted direct gap is under 0.15 eV. In this sum one k-point at so narrow a gap stands for its whole cell of the mesh, or is missed, so the absorption near the edge and the permittivity can be out several times over."], "on_the_method": {"known_error": "Our tests don't cover a spectrum that fails its checks."}}, "run_times": {"this_property": ["r²SCAN single point, 2 runs (11 atoms): 11 s (49 k-points) and 14 s (169 k-points) on 4 vCPUs (AMD EPYC).", "r²SCAN single point with band energies (11 atoms, 100 k-points, bands at 49 k-points): 7 s on 16 vCPUs (AMD EPYC).", "r²SCAN single point with band energies (11 atoms, 100 k-points, bands at 28 k-points): 21 s on 4 vCPUs (AMD EPYC).", "HSE06 single point with band energies (11 atoms, 49 k-points, bands at 9 k-points): 56 s on 16 vCPUs (AMD EPYC).", "r²SCAN+SOC single point with band energies (11 atoms, 49 k-points, with a search for the band edges over many further k-points): 22 s on 16 vCPUs (AMD EPYC).", "r²SCAN+SOC ground state and band symmetries (11 atoms, 6×6×6 k-mesh): 1.8 min on 16 vCPUs (AMD EPYC).", "r²SCAN+SOC single point with independent-particle optics (11 atoms, 100 k-points, 2,700-point k-mesh for the optics, 118 empty bands): 19 min on 32 vCPUs (AMD EPYC).", "r²SCAN single point with independent-particle optics (11 atoms, 100 k-points, 2,700-point k-mesh for the optics, 59 empty bands): 2.7 min on 16 vCPUs (AMD EPYC).", "r²SCAN single point with independent-particle optics (11 atoms, 121 k-points, 59 empty bands): 7.7 min on 4 vCPUs (AMD EPYC).", "Together these used 12 vCPU-hours."]}}